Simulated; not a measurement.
{"formula": "LaYCu10", "space_group": "Pmmm", "property": "relaxed structure and formation energy", "method": {"name": "r²SCAN", "program": "dft", "known_error": "On alloys and other crystals with few anions or none in our tests, it missed measured formation enthalpies by 0.05 eV per atom and volumes by 1.5% on average. Its competing phases and elements may have used any of our builds. Put on one zero, their energies agreed within 0.13 meV per atom in nine of ten, but about one magnetic run in fifty ended in another state."}, "notes": ["A learned potential took the relaxation's first steps, and DFT finished it. No distortion of lower symmetry was looked for, except any that an order of spins or orbitals brings, so the crystal may be unstable against one.", "The hull is built from a list of measured and predicted phases of these elements, in the same method. Most of those were relaxed by a learned potential and then loosely by DFT, which in a few left the potential's cell as it was.", "In our tests the cohesive energies of 22 transition metals missed by 0.4 eV per atom on average, and a compound carries its elements' errors in proportion.", "The states at the Fermi level are averaged over about 0.1 eV.", "A label such as Cu1 counts that element's sites, in the structure's order.", "The formation energy is relative to double hcp La, hcp Y (ferromagnetic in r²SCAN, unlike the real metal; the moments lower that metal by about 40 meV per Y atom) and fcc Cu.", "Our list of phases has no other structure of this formula, so none was compared."], "values": {"formation_energy_eV_per_atom": -0.167, "energy_above_hull_meV_per_atom": 0, "cohesive_energy_eV_per_atom": 4.08, "band_gap_eV": 0.0, "states_at_fermi_level_per_eV_per_atom": 0.52, "unenhanced_sommerfeld_coefficient_mJ_per_K2_per_mol_of_atoms": 1.24, "density_g_per_cm3": 7.95, "volume_Å3_per_atom": 15.03, "magnetic_order": "none", "dimensions_of_bonding": 3, "is_polar": false, "nearest_neighbours_Å": {"Cu–Cu": 2.47, "Y–Cu": 2.87, "La–Cu": 2.95}, "neighbours": {"La": "18 Cu at 2.95 to 3.29 Å", "Y": "18 Cu at 2.87 to 3.25 Å", "Cu1": "8 Cu (4 at 2.47 and 4 at 2.49 Å) and 4 Y at 3.25 Å [icosahedron]", "Cu2": "8 Cu (4 at 2.53 and 4 at 2.58 Å) and 4 La at 3.25 Å [icosahedron]", "Cu3": "9 Cu (6 at 2.47 to 2.51 and 3 at 2.83 to 2.92 Å), 2 Y at 2.90 Å and 1 La at 2.97 Å", "Cu4": "9 Cu (6 at 2.49 to 2.53 and 3 at 2.92 to 3.03 Å), 1 Y at 2.87 Å and 2 La at 2.95 Å", "Cu5": "8 Cu at 2.49 to 2.58 Å, 2 Y at 3.20 Å and 2 La at 3.29 Å [icosahedron]"}, "lowest_mixture_of_other_formulas": [{"formula": "LaCu5", "space_group": "P6/mmm", "share_of_atoms": 0.5, "formation_energy_eV_per_atom": -0.137, "structure_is_from": "the Materials Project"}, {"formula": "YCu5", "space_group": "P6/mmm", "share_of_atoms": 0.5, "formation_energy_eV_per_atom": -0.194, "structure_is_from": "the Materials Project"}], "energy_above_that_mixture_meV_per_atom": -2}, "structure": {"cell": {"a": 4.055, "b": 5.069, "c": 8.775}, "sites": [["La", "1a", 0, 0, 0], ["Y", "1g", 0, 0.5, 0.5], ["Cu", "1d", 0.5, 0, 0.5], ["Cu", "1f", 0.5, 0.5, 0], ["Cu", "2q", 0, 0, 0.3385], ["Cu", "2r", 0, 0.5, 0.1725], ["Cu", "4v", 0.5, 0.254, 0.2568]], "relaxed_in": "r²SCAN", "before_relaxation": {"source": "a calculated one from the Alexandria database", "space_group": "Pmmm", "cell": {"a": 4.114, "b": 5.129, "c": 8.808}, "sites": [["La", "1a", 0, 0, 0], ["Y", "1g", 0, 0.5, 0.5], ["Cu", "1d", 0.5, 0, 0.5], ["Cu", "1f", 0.5, 0.5, 0], ["Cu", "2q", 0, 0, 0.3388], ["Cu", "2r", 0, 0.5, 0.1716], ["Cu", "4v", 0.5, 0.2539, 0.2565]]}}, "notes_on_the_results": {"notes": ["The relaxed crystal is itself among the listed phases, one from Alexandria.", "No lower state came from starting with parallel spins."]}, "run_times": {"relaxation_and_ground_state": ["The learned potential PET-MAD, first guess at the structure, which DFT may not use (12 atoms): 14 s on 4 vCPUs (AMD EPYC).", "r²SCAN single point, 5 runs (12 atoms): from 15 s (180 k-points, light settings) to 37 s (480 k-points) on 4 vCPUs (AMD EPYC), summing to 2.1 min.", "r²SCAN relaxation, 2 runs (12 atoms): 11 s (210 k-points, 5 steps) and 16 s (480 k-points, 4 steps) on 16 vCPUs (AMD EPYC).", "r²SCAN single point with band energies (12 atoms, 252 k-points, bands at 240 k-points): 20 s on 16 vCPUs (AMD EPYC).", "Together these used 22 vCPU-minutes."]}}